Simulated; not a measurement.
{"step": "SiHCl2* → SiCl2* + H*", "face": "δ-Ni₂Si(100)", "about": "Part of a network of reactions for the thermal atomic layer deposition of Ni2Si on itself. The slab was cut from the crystal at rev-vdW-DF2's lattice (a = 5.016, b = 3.715, c = 7.040 Å), and is 6.9 Å thick, with its lowest 44% of atoms held and Ni outermost. In rev-vdW-DF2 it had the lowest surface energy, by only 1 to 3%, of 57 endings of 9 low-index faces that aren't polar, each in its smallest cell, at chemical potentials midway between those of the film's equilibria with its two neighbouring solids. In rev-vdW-DF2's tests of this slab with Cl, CO and an adatom, a finer k-mesh than the energies' moved an energy of adsorption by up to 0.007 eV (0.5%), a wider cell (where the site was the same) by 0.009 eV (0.7%), and more held layers by 0.07 eV (5.0%), where the percentages are of those energies' mean size. The film is taken to be this form of the crystal, though it may grow in another, or be amorphous.", "method": "Plane-wave PAW DFT in our DFT code. rev-vdW-DF2 made the structures and vibrations, from starts that learned potentials proposed, and r²SCAN+rVV10, optB88-vdW and RPBE are single points on those structures. optB88-vdW is close kin to rev-vdW-DF2, so their agreement shows little, and RPBE has no dispersion, so it binds large fragments too weakly. A star marks what is adsorbed. Each fragment is alone in its cell on a clean face, where a film that grows is crowded and rough. Energies are electronic, with no zero-point energy unless they say so. The slab is Ni48Si24, with its lowest 32 atoms held, in a cell of 1.05 nm² by 22.5 Å, with a dipole correction. Its k-mesh is 2×2 shifted for structures and 3×3 for energies, which are extrapolated from a Gaussian smearing of 0.2 eV. Each energy had a search for lower electronic states. rev-vdW-DF2's also tested for a magnet, and the other methods have spin only where it found one. Wavenumbers are with the slab held still, so by the reduced mass the stretch of a bond to one of its atoms is too low, by up to about half where that atom is much the lighter. Reactants and products are each at their lowest found, and apart, from runs that aren't among those timed here. Atoms count as bonded within 1.22 times the sum of their covalent radii plus 0.1 Å, and hollows of different stacking aren't told apart.", "search": "The learned potential PET-MAD began 18 scans and 40 guesses with the bonds half made, and refined the lowest, which it also tried at 24 other places. Another learned potential climbed from 32 copies of the lowest tops. DFT tried 2 of the lowest paths, and a lower one may exist. Moves between sites and conformers are taken to be faster than the step. One calculator jumped between all these structures, which is the likely cause of any warning on its trajectory's energy.", "known_errors": ["Against 15 barriers of small molecules on Ru, Rh, Ir and NiAl, derived from measurements (three are those of functionals that match molecular beams, one of them RPBE), the mean absolute error was 0.41 eV (46% of the mean size) in rev-vdW-DF2, 0.50 (55%) in r²SCAN+rVV10, 0.35 (39%) in optB88-vdW and 0.16 (18%) in RPBE. On average rev-vdW-DF2 put the 7 from the gas 0.56 eV (77%) too low, the 5 splittings on the surface 0.29 eV (31%) too low and the 3 recombinations 0.28 eV (22%) too high. In rev-vdW-DF2, 29 differences between them of over 0.2 eV (0.87 on average) were 58% off, and 86% had the right sign. So rev-vdW-DF2 missed our pass mark (0.2 eV and 25%, with differences under 50% off and 85% right in sign). RPBE met it. Trends between faces are barely tested. No measured case had a halogen, a precursor or a large ligand, or was on Mo or a silicide.", "A random 162 steps were searched again on PET-MAD alone, about three times as hard and from another seed. In rev-vdW-DF2 its top was over 0.1 eV lower (about 14% of a typical barrier) in 24, and that much higher in 11. Only 10 of the lower ones were converged saddles that lead to the products, and those were at most 0.5 eV lower.", "As a test of the program alone, VASP made r²SCAN+rVV10 single points on the same structures for 1099 steps of smaller fragments without spin. Its barriers differed from our DFT code's by a mean 0.004 eV (0.6% of their mean size), and by at most 0.03."], "outcome": "The top is a saddle that was converged on DFT's forces, with a negative curvature along its mode. DFT relaxations from its two sides gave the structures before and after it. Those could stop at 0.05 eV/Å, so either may be a shelf and no true minimum.", "top_above_the_reactants_eV": {"rev-vdW-DF2": 0.25, "r²SCAN+rVV10": 0.3, "optB88-vdW": 0.27, "RPBE": 0.25, "range": "0.05 eV, 19% of their mean size (0.05 eV without RPBE)"}, "reaction_energy_eV": {"rev-vdW-DF2": 0.21, "r²SCAN+rVV10": 0.3, "optB88-vdW": 0.22, "RPBE": 0.19, "range": "0.11 eV, 48% of their mean size (0.09 eV without RPBE)", "signs": "agree"}, "rates": {"about": "By transition-state theory, at kT/h over the highest in free energy of the top and the two sides, with no tunnelling, diffusion or count of equivalent paths. Where two fragments meet, a constant is per site, and is to be multiplied by both coverages. The adsorbate's atoms vibrate harmonically on a rigid slab, with imaginary modes and those under 50 cm⁻¹ raised to that, which understates the entropy of what is loosely bound.", "°C": [200, 300, 400], "forward": {"rev-vdW-DF2_zero_point_change_to_the_top_eV": -0.06, "rev-vdW-DF2_prefactor_over_the_top_at_300_°C_per_s": "1.5e+13", "log10_rate_constant_per_s": {"rev-vdW-DF2": [11.1, 11.5, 11.8], "r²SCAN+rVV10": [10.5, 11.1, 11.4], "optB88-vdW": [10.9, 11.3, 11.7], "RPBE": [11.1, 11.5, 11.8], "range": [0.6, 0.4, 0.4], "range_without_RPBE": [0.6, 0.4, 0.4]}}, "backward": {"rev-vdW-DF2_zero_point_change_to_the_top_eV": -0.02, "rev-vdW-DF2_prefactor_over_the_top_at_300_°C_per_s": "6.0e+12", "log10_rate_constant_per_s": {"rev-vdW-DF2": [12.5, 12.6, 12.7], "r²SCAN+rVV10": [12.9, 12.9, 12.9], "optB88-vdW": [12.4, 12.5, 12.6], "RPBE": [12.4, 12.5, 12.5], "range": [0.5, 0.4, 0.4], "range_without_RPBE": [0.5, 0.4, 0.3]}}}, "in_rev-vdW-DF2": {"apart": {"SiHCl2*": "Si to 3 Ni; H to 1 Ni; Cl to 1 Ni", "SiCl2*": "Si to 3 Ni; Cl to 1 Ni", "H*": "H to 2 Ni"}, "along_the_path": {"before": {"eV_against_the_top_on_the_structures_mesh": -0.24, "parting_Si2–H3_Å": 1.68, "bonded": "Si to 3 Ni; H to 1 Ni; Cl to 1 Ni"}, "top": {"eV_against_the_top_on_the_structures_mesh": 0.0, "parting_Si2–H3_Å": 2.29, "bonded": "Si to 3 Ni; H to 1 Ni; Cl to 1 Ni"}, "after": {"eV_against_the_top_on_the_structures_mesh": -0.13, "parting_Si2–H3_Å": 2.82, "bonded": "Si to 3 Ni; H to 2 Ni; Cl to 1 Ni"}}, "at_the_top": {"bonds_to_the_slab_Å": {"Si2–Ni(s)": [2.17, 2.31, 2.52], "H3–Ni(s)": [1.52], "Cl4–Ni(s)": [2.33]}, "own_bonds_Å": {"Cl1–Si2": 2.08, "Si2–Cl4": 2.2}, "bader_charge_e": 0.01, "bader_charges_e": {"Cl1": -0.73, "Si2": 1.52, "H3": -0.16, "Cl4": -0.63}, "work_function_eV": {"clean": 4.95, "with_it": 5.14}, "d_band_centre_of_the_bonded_atoms_when_clean_eV": -1.52, "largest_move_of_a_slab_atom_Å": 0.44, "wavenumbers_cm-1": "489i 50 74 103 140 163 218 247 361 402 518 1782", "structure_Å": "Cl1 0.00 0.00 2.46; Si2 1.08 1.23 1.17; H3 3.35 1.47 1.22; Cl4 0.94 3.12 2.27; Ni(s) 0.82 1.10 -1.33; Ni(s) 2.85 0.62 0.07; Ni(s) 0.21 3.06 0.07"}}, "run_times": ["a search for a fragment's poses with the learned potential PET-MAD (76 atoms): 260 s on 16 vCPUs (AMD EPYC).", "a search for a step's saddles with the learned potential PET-MAD (76 atoms): 659 s on 16 vCPUs (AMD EPYC).", "rev-vdW-DF2 search for a saddle and its ends in our DFT code, with the learned potential PET-MAD choosing the steps (76 atoms): 441 s on 16 vCPUs (AMD EPYC).", "rev-vdW-DF2 relaxation of a slab in our DFT code (72 atoms): 23 s on 16 vCPUs (AMD EPYC).", "rev-vdW-DF2 single point on a slab in our DFT code, with a search for lower electronic states, 3 runs (72 to 76 atoms): 21 to 285 s each on 16 vCPUs (AMD EPYC).", "r²SCAN+rVV10 single point on a slab in our DFT code, with a search for lower electronic states, 2 runs (72 to 76 atoms): 89 to 106 s each on 16 vCPUs (AMD EPYC).", "optB88-vdW single point on a slab in our DFT code, with a search for lower electronic states, 2 runs (72 to 76 atoms): 32 to 35 s each on 16 vCPUs (AMD EPYC).", "RPBE single point on a slab in our DFT code, with a search for lower electronic states, 2 runs (72 to 76 atoms): 26 to 31 s each on 16 vCPUs (AMD EPYC).", "searches for saddles and their ends with a learned potential, and not DFT (76 atoms): 14 s on one shared H100.", "rev-vdW-DF2 force constants of an adsorbate by finite differences in our DFT code (76 atoms): 312 s on 16 vCPUs (AMD EPYC)."]}